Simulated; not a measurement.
{"formula": "Cu3NbS4", "space_group": "P-43m", "property": "infrared spectrum", "method": {"name": "r²SCAN, from the harmonic vibrations at Γ and the Born charges", "program": "dft", "known_error": "In our tests of r²SCAN on 200 measured infrared and Raman lines of 41 crystals, half of the frequencies were within 1.6% and nine in ten within 7%, soft ones worst, but no intensity was compared with a measurement."}, "notes": ["By symmetry, the optical modes are A1 + E, seen in Raman spectra alone; 4T2, seen in both Raman and infrared spectra; and 2T1, seen in neither.", "Only a few kinds of bond are examined in naming a mode's motion, so it may also stretch others.", "The lines are at their harmonic, transverse frequencies. Stability away from Γ wasn't calculated. Intensities are areas, averaged over directions and for a mole of the formula as it's written. A relative one has the largest as 100, and is null where symmetry forbids the line. Only the main shares of the kinetic energy are given.", "The remaining notes are on the crystal's structure and ground state.", "r²SCAN puts Cu's and Ag's filled d levels too high, so such a compound's gap is typically 0.6 to 1.1 eV too narrow, and can close."], "values": {"infrared_active_lines": 4, "strongest_line_cm-1": 433, "its_intensity_km_per_mol": 508, "total_intensity_km_per_mol": 522, "highest_polar_longitudinal_frequency_cm-1": 442, "lines": [{"frequency_cm-1": 87, "symmetry": "T1", "relative_intensity": null, "raman_active": false, "kinetic_energy": "Cu 91%"}, {"frequency_cm-1": 125, "symmetry": "T2", "relative_intensity": 0, "raman_active": true, "kinetic_energy": "Cu 78%, Nb 20%"}, {"frequency_cm-1": 198, "symmetry": "T2", "relative_intensity": 0, "raman_active": true, "kinetic_energy": "Cu 60%, Nb 22%, S 18%"}, {"frequency_cm-1": 226, "symmetry": "T1", "relative_intensity": null, "raman_active": false, "kinetic_energy": "S 91%", "motion": "stretches Cu–S"}, {"frequency_cm-1": 241, "symmetry": "T2", "relative_intensity": 2, "raman_active": true, "kinetic_energy": "S 83%", "motion": "stretches Cu–S"}, {"frequency_cm-1": 268, "symmetry": "E", "relative_intensity": null, "raman_active": true, "kinetic_energy": "S 100%", "motion": "stretches Cu–S"}, {"frequency_cm-1": 411, "symmetry": "A1", "relative_intensity": null, "raman_active": true, "kinetic_energy": "S 100%", "motion": "stretches Nb–S"}, {"frequency_cm-1": 433, "symmetry": "T2", "relative_intensity": 100, "raman_active": true, "kinetic_energy": "S 66%, Nb 32%", "motion": "stretches Nb–S"}]}, "structure": {"cell": {"a": 5.485}, "sites": [["Cu", "3c", 0, 0.5, 0.5], ["Nb", "1b", 0.5, 0.5, 0.5], ["S", "4e", 0.2568, 0.2568, 0.2568]], "relaxed_in": "r²SCAN", "starting_structure": "a measured one from the Crystallography Open Database"}, "measured": ["The measured highest infrared-active phonon that isn't an LO mode is 440 cm⁻¹, by infrared reflectivity (quoted by Salas et al., Revista Latinoamericana de Metalurgia y Materiales, 2014).", "A measured frequency includes anharmonicity, which a harmonic one leaves out, and a mode that the measurement doesn't see can lie higher."], "ground_state": {"method": "r²SCAN", "program": "dft", "energy_above_hull_meV_per_atom": 0, "magnetic_order": "none"}, "notes_on_the_results": {"notes": ["The Born charges, as means over directions and each element's atoms, are 0.24 for Cu, 2.20 for Nb and −0.73 for S. A line's dipole needn't follow from the mean Born charges, since their principal values run from −1.66 to −0.27 for S. A flat surface's strongest phonon polariton, at which the permittivity is −1, lies at 441 cm⁻¹."]}, "run_times": {"this_property": ["r²SCAN DFPT Γ-point phonons, permittivity and Born charges with their ground state (8 atoms, 5×5×5 k-mesh, further k-points of its own for the field's response): 19 s on 16 vCPUs (AMD EPYC)."]}}